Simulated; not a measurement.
{"formula": "K2S2O5", "space_group": "P2_1/m", "property": "band gap under pressure", "method": {"name": "r²SCAN, from cells of slightly less and more volume with the shape and atoms relaxed, at 0 K", "program": "dft", "known_error": "In our tests of r²SCAN on nine mostly stiff crystals without moments, the gap's dE/d ln V was on average 1.0 eV from the measured one and its dE/dP 7 meV per GPa, though a soft crystal's error per GPa can be many times that."}, "notes": ["The remaining notes are on the crystal's structure and ground state.", "The gap in r²SCAN is typically 20 to 30% too narrow, by our tests."], "caution": "Some of these results are doubtful; see the notes after them.", "structure": {"cell": {"a": 6.989, "b": 6.154, "c": 7.522, "beta": 102.31}, "sites": [["K", "2e", 0.143, 0.25, 0.1706], ["K", "2e", 0.7144, 0.25, 0.4305], ["S", "2e", 0.1986, 0.25, 0.7384], ["S", "2e", 0.5292, 0.25, 0.8245], ["O", "2e", 0.1471, 0.25, 0.538], ["O", "4f", 0.1334, 0.0512, 0.8176], ["O", "4f", 0.4264, 0.5505, 0.2736]], "relaxed_in": "r²SCAN", "starting_structure": "a measured one from the Crystallography Open Database"}, "values": {"gap_slope_with_pressure_meV_per_GPa": 33.0, "gap_slope_with_log_volume_eV": -0.69, "least_direct_gap_slope_with_log_volume_eV": -0.95, "hydrostatic_bulk_modulus_GPa": 21.0}, "ground_state": {"method": "r²SCAN", "program": "dft", "energy_above_hull_meV_per_atom": 104, "band_gap_eV": 3.78, "magnetic_order": "none"}, "notes_on_the_results": {"notes": ["With 2% less and more volume (steps of 0.02 in ln V), and the shape and atoms relaxed, the pressure changes by +0.45 and −0.39 GPa, which is a bulk modulus of 21.0 GPa. Each 1% of volume changes a by 0.26%, b by 0.15% and c by 0.46%, and the angles too.", "The r²SCAN gap changes by +14 meV when squeezed and by −13 meV when stretched, so dE/d ln V is −0.69 eV and dE/dP is 33.0 meV per GPa.", "The least direct gap changes by +20 meV when squeezed and by −18 meV when stretched, so its dE/d ln V is −0.95 eV and its dE/dP is 45.1 meV per GPa.", "A slope of under 1 eV in the volume is within the method's error, so even its sign is unsure.", "The remaining notes are on the crystal's structure and ground state.", "Learned potentials relaxed some other structures of this formula and put them higher, and DFT didn't calculate them, so one may still be lower."]}, "run_times": {"this_property": ["r²SCAN relaxation in a fixed cell, 9 runs (18 atoms, 120 k-points): from 13 s (4 steps) to 31 s (9 steps) on 16 vCPUs (AMD EPYC), summing to 3.1 min.", "r²SCAN single point with band energies, 3 runs (18 atoms, 36 k-points, bands at 50 k-points): 7 to 9 s each on 16 vCPUs (AMD EPYC), summing to 24 s.", "Together these used 56 vCPU-minutes."]}}